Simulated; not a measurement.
{"formula": "ScTi3Rh4", "space_group": "P4/mmm", "property": "plasma frequency and Fermi velocity", "method": {"name": "r²SCAN", "program": "The DFT code and BoltzTraP2 26.3.1", "known_error": "In our tests on 28 metals, its plasma frequencies missed the measured ones by 13% in the median and were mostly too high, most of all in the magnets Fe and FeSn, at 1.7 and 2.6 times the measured."}, "notes": ["BoltzTraP2 interpolated the bands from 1024 irreducible k-points. The sums over the Fermi surface are at 300 K, without spin–orbit coupling. The plasma frequency is Drude's, unscreened. All electrons are taken to have one mean free path λ, which isn't calculated. Correlations that make electrons heavier are left out."], "values": {"plasma_frequency_eV": 4.92, "rms_fermi_velocity_1e5_m_per_s": 3.84, "resistivity_times_mean_free_path_1e-16_ohm_m2": 8.37, "lowest_plasma_frequency_eV": 4.23, "highest_plasma_frequency_eV": 6.08, "resistivity_times_mean_free_path_along_best_axis_1e-16_ohm_m2": 5.44, "resistivity_times_mean_free_path_along_worst_axis_1e-16_ohm_m2": 11.5}, "structure": {"cell": {"a": 4.281, "c": 6.632}, "sites": [["Sc", "1a", 0, 0, 0], ["Ti", "1b", 0, 0, 0.5], ["Ti", "1c", 0.5, 0.5, 0], ["Ti", "1d", 0.5, 0.5, 0.5], ["Rh", "4i", 0, 0.5, 0.2616]], "relaxed_in": "r²SCAN", "starting_structure": "a calculated one from the Alexandria database"}, "ground_state": {"method": "r²SCAN", "program": "dft", "energy_above_hull_meV_per_atom": 43, "magnetic_order": "none"}, "notes_on_the_results": {"notes": ["The plasma frequency is 4.23 eV in the ab plane and 6.08 along c, with a root mean square of 4.92. On their own k-mesh, these sums have 0.96 states per eV and atom at the Fermi level.", "The resistivity times λ is 11.5 × 10⁻¹⁶ Ω m² in the ab plane and 5.44 along c, with a harmonic mean of 8.37."]}, "run_times": {"this_property": ["r²SCAN single point with band energies, 2 runs (8 atoms, 384 k-points): 18 s (bands at 75 k-points) and 20 s (bands at 168 k-points) on 4 vCPUs (AMD EPYC).", "r²SCAN single point with band energies, 5 runs (8 atoms, 384 k-points): from 10 s (bands at 396 k-points) to 16 s (bands at 1,024 k-points) on 16 vCPUs (AMD EPYC), summing to 59 s.", "BoltzTraP2, band interpolation and Boltzmann transport, 4 runs (8 atoms, 9 bands): from 5 s (75 irreducible k-points) to 12 s (1,024 irreducible k-points) on 4 vCPUs (AMD EPYC), summing to 30 s.", "Together these used 20 vCPU-minutes."]}}